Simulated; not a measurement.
{"material": "amorphous Ti₀.₉Al₀.₁O₁.₉₅ on GaN", "family": "amorphous insulators on GaN and silicon carbide", "design": {"channel": "GaN", "host": "Ti", "guest": "Al", "share": 0.1, "nitrogen": 0}, "what": "one cell of amorphous Ti₀.₉Al₀.₁O₁.₉₅", "formula": "Al4Ti32O70", "method": "Quenched from the melt with the learned potential PET-MAD, which also gave the vibrations, and relaxed with its cell in r²SCAN (our DFT code). The gap with vibrations is from one snapshot, so its difference from the gap at rest is noisy. A gap is at Γ. It passes over one filled level for every 20 anions, and up to as many empty ones that are spread over fewer than ten atoms. The number of empty levels that are passed over is 0 in r²SCAN, 0 in HSE06, and in dielectric-dependent PBE0 0 at rest and 3 in the snapshot. So those four gaps may not all end on the same level. With no empty level passed over in each, and the same filled ones, the gaps would be 3.30, 4.50, 4.98 and 4.42 eV. Our DFT code is version 0.2.0, and VASP is version 6.6.1, in our patched build r10. PET-MAD gives forces in two ways, as the gradient of its energy and by a quicker direct prediction, which needn't agree with it. This cell was quenched with the gradient, and the glasses in the method's own check against measurements with the direct forces. The optical permittivity is from r²SCAN in VASP.", "check_against_measurements": {"summary": "Barriers for holes were compared with 18 photoemission values from three groups, mostly of simple oxides on GaN. A change of insulator within one group's values was 0.63 eV off, against 1.03 eV for predicting no change, but among the metal oxides alone it was hardly better than predicting no change. Barriers for electrons failed the same check (1.6 eV off, no better than no change), and oxynitrides, the interface's own dipole and the other properties are unchecked.", "properties": {"barrier for holes": {"bar": "missed, with an error in a change of 0.63 eV, where 0.5 was allowed and predicting no change gives 1.03", "least_change_taken_as_resolved": "0.65 eV"}}, "failed": {"barrier for electrons": "an error in a change of 1.63 eV, against a bar of 0.50 and 1.60 for predicting no change"}}, "known_limit": "Against 12 measured cases on GaN and SiC, ten of this method's conduction edges were within about 0.8 eV, as often high as low. MgO's was about 3 eV too low, and that of an oxide of Al and Ti 1.5 eV too high. So a change in the barrier for electrons between insulators was no better than predicting none.", "caveats": ["By our own rule, a cell is partly crystallised if its cations' strongest Bragg peak is over half a perfect crystal's. Glassy ones have 0.15 to 0.4 of it, and some lie between.", "The hybrid's gaps of these glasses can miss those of real films by about 2 eV either way. Silica's is 9.9 eV against a measured 8.9 (Afanas'ev and Stesmans, 2000), and MgO's barriers on GaN are 2.3 eV for holes and 0.1 for electrons, against a measured 1.2 and 2.8 (Supardan and colleagues, 2019)."], "quench_ps": 13.8, "partly_crystallised": false, "density_g_cm3": 3.25, "optical_permittivity_zz": 4.526, "gap_ev": {"r2scan": 3.296, "hse06": 4.497, "dielectric_dependent_pbe0": 4.983, "dielectric_dependent_pbe0_with_vibrations": 4.706}, "cations": {"Al": {"anions_around": 4.25, "median_bond_angstrom": 1.785}, "Ti": {"anions_around": 5.281, "median_bond_angstrom": 1.911}}, "largest_force_left_ev_angstrom": 0.043, "structure_from_learned_potential": {"lattice_angstrom": [[11.228, 0.0, 0.0], [0.0, 11.228, 0.0], [0.0, 0.0, 11.228]], "sites_fractional": [["Ti", 0.1916, 0.3157, 0.0905], ["O", 0.1737, 0.0708, 0.8464], ["O", 0.0698, 0.6584, 0.5474], ["Ti", 0.0921, 0.4234, 0.8659], ["O", 0.411, 0.0144, 0.5826], ["O", 0.4909, 0.1925, 0.2402], ["O", 0.4105, 0.644, 0.927], ["Ti", 0.9025, 0.2172, 0.2026], ["O", 0.9401, 0.2431, 0.3669], ["O", 0.4043, 0.7518, 0.4723], ["O", 0.5895, 0.9889, 0.2497], ["O", 0.9833, 0.7587, 0.1616], ["O", 0.2055, 0.8783, 0.4743], ["O", 0.1037, 0.1057, 0.412], ["Ti", 0.0711, 0.8276, 0.5862], ["Al", 0.7331, 0.9398, 0.2638], ["Ti", 0.7416, 0.6916, 0.4573], ["O", 0.8552, 0.0279, 0.3132], ["Ti", 0.2835, 0.1958, 0.8379], ["Ti", 0.5819, 0.4847, 0.7444], ["O", 0.883, 0.4736, 0.5278], ["Ti", 0.4774, 0.0046, 0.9326], ["Ti", 0.8396, 0.7064, 0.1982], ["O", 0.6443, 0.3885, 0.6377], ["O", 0.4655, 0.4142, 0.8388], ["O", 0.845, 0.6177, 0.7753], ["O", 0.7454, 0.1864, 0.1745], ["Ti", 0.8396, 0.7957, 0.7456], ["O", 0.4713, 0.4181, 0.3691], ["O", 0.4256, 0.0383, 0.0803], ["O", 0.0563, 0.9352, 0.9678], ["O", 0.6376, 0.0205, 0.0046], ["Ti", 0.7827, 0.0872, 0.7027], ["Ti", 0.1934, 0.8871, 0.8617], ["O", 0.025, 0.4725, 0.7282], ["Ti", 0.8754, 0.426, 0.3563], ["O", 0.3003, 0.2484, 0.9898], ["O", 0.3246, 0.6624, 0.1312], ["O", 0.5236, 0.493, 0.085], ["Ti", 0.9375, 0.0779, 0.4427], ["Al", 0.4345, 0.0211, 0.238], ["O", 0.2451, 0.622, 0.3569], ["Al", 0.6958, 0.874, 0.9916], ["Ti", 0.1332, 0.2744, 0.3489], ["Ti", 0.3402, 0.8739, 0.581], ["Ti", 0.2002, 0.9847, 0.3421], ["O", 0.3731, 0.2689, 0.6881], ["Ti", 0.8162, 0.5529, 0.9273], ["O", 0.5723, 0.2504, 0.0066], ["O", 0.4497, 0.5259, 0.6422], ["Ti", 0.3633, 0.7246, 0.2969], ["Ti", 0.3974, 0.2783, 0.3482], ["Ti", 0.2552, 0.6148, 0.9785], ["O", 0.8867, 0.3773, 0.1983], ["Ti", 0.9379, 0.5695, 0.6342], ["O", 0.3493, 0.8876, 0.9], ["O", 0.8407, 0.5913, 0.3263], ["O", 0.8547, 0.135, 0.5675], ["O", 0.2352, 0.526, 0.8276], ["O", 0.2687, 0.3317, 0.234], ["O", 0.3164, 0.0918, 0.3212], ["O", 0.8063, 0.8179, 0.8979], ["O", 0.5121, 0.6896, 0.2521], ["O", 0.4251, 0.107, 0.82], ["O", 0.5103, 0.2376, 0.492], ["O", 0.7561, 0.7966, 0.3274], ["O", 0.082, 0.2311, 0.1874], ["O", 0.4199, 0.7749, 0.6902], ["O", 0.2376, 0.4774, 0.5801], ["Ti", 0.5981, 0.395, 0.4734], ["O", 0.6024, 0.6584, 0.7472], ["O", 0.1016, 0.9551, 0.217], ["O", 0.631, 0.7859, 0.5318], ["O", 0.8487, 0.7145, 0.5764], ["O", 0.2085, 0.8712, 0.6928], ["O", 0.1705, 0.4701, 0.0295], ["O", 0.1913, 0.3195, 0.7749], ["O", 0.067, 0.2661, 0.9558], ["O", 0.7853, 0.6239, 0.0729], ["O", 0.3432, 0.8834, 0.2701], ["O", 0.9795, 0.9274, 0.5085], ["O", 0.6805, 0.4619, 0.8924], ["O", 0.5757, 0.897, 0.8403], ["O", 0.9431, 0.4679, 0.942], ["Ti", 0.9848, 0.9214, 0.1131], ["Ti", 0.3187, 0.4338, 0.712], ["O", 0.6304, 0.1419, 0.6972], ["O", 0.8953, 0.1155, 0.8243], ["O", 0.584, 0.7593, 0.0103], ["O", 0.1687, 0.7368, 0.9282], ["Ti", 0.6017, 0.1466, 0.1208], ["O", 0.7731, 0.9308, 0.6842], ["Ti", 0.0142, 0.1116, 0.9283], ["Ti", 0.1589, 0.5433, 0.4594], ["Ti", 0.5172, 0.6815, 0.5741], ["Al", 0.5542, 0.3958, 0.9698], ["O", 0.7935, 0.8792, 0.1256], ["O", 0.2581, 0.2803, 0.4453], ["O", 0.6236, 0.5729, 0.4863], ["O", 0.9991, 0.8242, 0.7352], ["Ti", 0.4925, 0.6457, 0.0933], ["O", 0.9387, 0.0882, 0.0769], ["O", 0.7252, 0.3676, 0.3849], ["Ti", 0.5011, 0.7562, 0.8372], ["Ti", 0.4827, 0.1583, 0.6343], ["O", 0.067, 0.4309, 0.378]]}, "structure_after_r2scan": {"lattice_angstrom": [[11.278, -0.202, -0.03], [-0.202, 11.158, -0.026], [-0.03, -0.026, 11.208]], "sites_fractional": [["Ti", 0.1942, 0.3143, 0.0873], ["O", 0.1597, 0.0678, 0.8354], ["O", 0.07, 0.6617, 0.5496], ["Ti", 0.0934, 0.4192, 0.8627], ["O", 0.4156, 0.0066, 0.5854], ["O", 0.4973, 0.1919, 0.2438], ["O", 0.4071, 0.652, 0.9242], ["Ti", 0.9016, 0.2193, 0.2011], ["O", 0.9398, 0.2448, 0.366], ["O", 0.4042, 0.7476, 0.4702], ["O", 0.59, 0.9847, 0.2549], ["O", 0.9843, 0.7685, 0.1796], ["O", 0.2064, 0.8768, 0.4755], ["O", 0.1071, 0.1119, 0.4109], ["Ti", 0.0728, 0.8311, 0.5876], ["Al", 0.7327, 0.9391, 0.2661], ["Ti", 0.7425, 0.694, 0.461], ["O", 0.8624, 0.0218, 0.3135], ["Ti", 0.2748, 0.1922, 0.8312], ["Ti", 0.5882, 0.483, 0.7421], ["O", 0.8871, 0.4718, 0.53], ["Ti", 0.4653, 0.0034, 0.9331], ["Ti", 0.8417, 0.7057, 0.204], ["O", 0.6532, 0.3869, 0.6387], ["O", 0.4657, 0.4156, 0.8358], ["O", 0.8525, 0.6224, 0.7841], ["O", 0.7467, 0.1751, 0.1778], ["Ti", 0.8423, 0.8002, 0.7479], ["O", 0.4771, 0.4181, 0.3693], ["O", 0.4285, 0.0403, 0.0866], ["O", 0.0502, 0.9346, 0.9735], ["O", 0.6311, 0.0169, 0.0025], ["Ti", 0.7805, 0.0855, 0.6979], ["Ti", 0.1765, 0.8833, 0.8611], ["O", 0.0282, 0.4772, 0.7278], ["Ti", 0.8753, 0.4251, 0.3587], ["O", 0.2984, 0.248, 0.9827], ["O", 0.3215, 0.6654, 0.1279], ["O", 0.5165, 0.4956, 0.0809], ["Ti", 0.9406, 0.081, 0.4434], ["Al", 0.4382, 0.0217, 0.2454], ["O", 0.2408, 0.6234, 0.3535], ["Al", 0.6988, 0.8775, 0.9998], ["Ti", 0.1347, 0.2803, 0.3475], ["Ti", 0.3422, 0.8637, 0.5836], ["Ti", 0.203, 0.9885, 0.3488], ["O", 0.3662, 0.2643, 0.685], ["Ti", 0.8229, 0.5458, 0.9292], ["O", 0.5755, 0.2532, 0.0089], ["O", 0.4585, 0.5148, 0.6352], ["Ti", 0.3599, 0.7264, 0.2913], ["Ti", 0.3987, 0.2779, 0.3469], ["Ti", 0.2515, 0.6165, 0.9742], ["O", 0.8839, 0.3792, 0.1986], ["Ti", 0.9395, 0.5715, 0.6372], ["O", 0.3249, 0.8997, 0.9114], ["O", 0.8427, 0.591, 0.3296], ["O", 0.8548, 0.1382, 0.5653], ["O", 0.2388, 0.5215, 0.8272], ["O", 0.2761, 0.326, 0.2293], ["O", 0.3272, 0.0924, 0.337], ["O", 0.8005, 0.8342, 0.8942], ["O", 0.5089, 0.6945, 0.2478], ["O", 0.4188, 0.1092, 0.8202], ["O", 0.5088, 0.2366, 0.4957], ["O", 0.7544, 0.7945, 0.3282], ["O", 0.0796, 0.2391, 0.1859], ["O", 0.419, 0.7586, 0.6882], ["O", 0.2414, 0.4867, 0.5816], ["Ti", 0.6004, 0.3908, 0.4758], ["O", 0.612, 0.657, 0.7412], ["O", 0.1107, 0.9695, 0.216], ["O", 0.6313, 0.7848, 0.531], ["O", 0.852, 0.7158, 0.5813], ["O", 0.2119, 0.8632, 0.6925], ["O", 0.1711, 0.4678, 0.0288], ["O", 0.1863, 0.3171, 0.7662], ["O", 0.0681, 0.2614, 0.952], ["O", 0.7979, 0.6252, 0.0701], ["O", 0.3409, 0.8856, 0.2718], ["O", 0.9849, 0.9336, 0.5111], ["O", 0.6802, 0.4612, 0.893], ["O", 0.5516, 0.9018, 0.8297], ["O", 0.9448, 0.4571, 0.9399], ["Ti", 0.9857, 0.9295, 0.1225], ["Ti", 0.3209, 0.4298, 0.7099], ["O", 0.6288, 0.1386, 0.6969], ["O", 0.889, 0.1145, 0.8228], ["O", 0.5893, 0.7575, 0.0037], ["O", 0.1556, 0.7278, 0.9252], ["Ti", 0.6, 0.145, 0.1193], ["O", 0.7735, 0.9286, 0.6763], ["Ti", 0.0094, 0.1076, 0.9251], ["Ti", 0.1583, 0.5476, 0.4627], ["Ti", 0.5157, 0.6749, 0.5681], ["Al", 0.5513, 0.3967, 0.9682], ["O", 0.7939, 0.8798, 0.1292], ["O", 0.26, 0.2909, 0.4433], ["O", 0.6277, 0.5711, 0.4848], ["O", 0.0029, 0.8353, 0.7406], ["Ti", 0.4887, 0.6489, 0.0894], ["O", 0.9377, 0.0896, 0.077], ["O", 0.7258, 0.363, 0.3866], ["Ti", 0.5115, 0.7488, 0.8321], ["Ti", 0.481, 0.1543, 0.6379], ["O", 0.0682, 0.433, 0.3778]]}, "run_times": ["r²SCAN and HSE06 on the channel's crystal in our DFT code (4 atoms): 11 s on 16 vCPUs (Intel Xeon).", "melt and quench of the insulator on the channel with PET-MAD, 10 runs (289 atoms): 728 to 3,036 s each on 16 vCPUs (AMD EPYC, Intel Xeon).", "r²SCAN relaxation of the stack in our DFT code, 10 runs (379 atoms): 353 to 737 s each on 16 vCPUs (AMD EPYC, Intel Xeon).", "melt, quench and vibrations of the glass with PET-MAD, on its energy's gradient, 6 runs (106 atoms): 1,972 to 2,192 s each on 4 vCPUs (Intel Xeon).", "r²SCAN relaxation of the glass in our DFT code, 6 runs (106 atoms): 150 to 600 s each on 16 vCPUs (AMD EPYC).", "levels of the glass in our DFT code, once with HSE06 and twice with dielectric-dependent PBE0, 6 runs (106 atoms): 259 to 404 s each on 16 vCPUs (AMD EPYC)."]}